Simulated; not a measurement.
{"material": "amorphous SiO₂/largely crystalline HfO₂ with an oxide layer of 50% Mo and 50% P", "family": "dipole layers between amorphous silica and largely crystalline hafnia", "design": {"dopant": "Mo", "codopant": "P", "share": 50}, "added_cations_1e14_per_cm2": {"Mo": 3.63, "P": 3.63}, "method": "Learned potentials made this structure. NEP89 quenched the two films, and PET-MAD relaxed them, and then, with every mass set to 25 u, melted the middle of the stack at 5000 K, held it at 3200 K for 4.5 ps, cooled it to 1400 K in 9 ps and then to 100 K, and relaxed it. r²SCAN at 500 eV (PAW, Γ point, dipole correction) then relaxed it for up to 12 steps, towards 0.12 eV/Å. Atoms tagged 0 stayed where the potentials put them, and those tagged 2 moved as one body. The undoped stacks' and crystalline oxides' values were calculated beforehand in the DFT code, with the same PAW files. A threshold shift is the vacuum step of a blank, which is the same stack with a layer of HfO₂, less this stack's. In trials with P alone, no chain of bonds joined the silica to the hafnia in 3 of 16 cells. The shift of such a cell is that of two separate faces with the oxide between them, and not of a bonded gate stack.", "check_against_measurements": "This method missed its check: for six elements, differences between mean shifts were 0.32 V off, where 0.25 was allowed and predicting no change gives 0.44. That supports a large change's direction, and not its size. The other quantities are unchecked. No measured shift was compared for Mo. No measured shift was compared for P.", "limits": "There is no silicon channel, gate metal or fixed charge, and the layer was put at the interface by hand. The potentials have no explicit long-range electrostatics. PET-MAD's energies favour large dipoles more than r²SCAN's do, so it probably exaggerates differences between layers. The slab's free faces can set its gap. The melt's height is fixed by an assumed volume for each oxide, which the added thickness mostly repeats.", "note": "This is one small glass. Its step scatters from glass to glass by 0.6 to 1.2 V, depending on the layer, so only the mean of many is a prediction. A state's shares are as the DFT code divides it among the atoms, and another division would give other shares.", "zero_of_the_shifts": "The blank only adds HfO₂ to HfO₂, which should shift nothing, yet its vacuum step lies 0.26 ± 0.05 V from that of the stack with no layer, for an unknown cause. So the zero of these shifts is unsure by about that much, and those from the blank were mostly more negative than the measured ones.", "threshold_shift_of_all_cells_V": {"mean": -0.335, "standard_error": 0.084, "cells": 124, "mean_from_the_stack_with_no_layer": -0.061}, "r2SCAN": {"vacuum_step_hafnia_less_silica_eV": -0.376, "slab_gap_eV": 2.917, "highest_filled_state_shares": {"O": 0.95, "Si": 0.0, "Hf": 0.05, "P": 0.0, "Mo": 0.0}, "lowest_empty_state_shares": {"O": 0.4, "Si": 0.01, "Hf": 0.0, "P": 0.01, "Mo": 0.58}, "threshold_shift_V": -0.64, "largest_force_left_eV_per_angstrom": 0.084, "dopants": {"Mo": {"effective_coordination_number": 3.58, "oxygen_bond_angstrom": 1.761, "share_of_its_oxygens_on_Si": 0.12, "share_of_its_oxygens_on_Hf": 0.31}, "P": {"effective_coordination_number": 3.93, "oxygen_bond_angstrom": 1.536, "share_of_its_oxygens_on_Si": 0.25, "share_of_its_oxygens_on_Hf": 0.38}}, "Si_O_Si_bridges": 44, "oxygens_on_one_Si": 7, "O_O_bonds": 0}, "structure_from_the_learned_potentials": {"cell_angstrom": [10.5, 10.5, 31.0], "elements": "O Si O O O Si Si Si Si O O Si O O O O Si O O O O O O Si O Si O O O O O Si O O O O Si O O Si O O Si O Si Si O O O Si Si Si Si O Si Si O Si O O O Si Si O O O O O O O O O O Hf O O O Hf Hf Hf O O O Hf O O O O Hf Hf Hf Hf O Hf Hf O O O O O Hf Hf O O O Hf Hf Hf O O O O O O O Hf O O O O O O O Hf O O Hf Hf Hf O O Hf O O O O Hf O O O O O O Hf O O O O P O O O P O O O O Mo O O Mo P O O O O P O O Mo O O O Mo", "tags": "100111011111110000011000110101110111101010111000010100011101000001110001222211122121211111112122112221212221222211121112211212122111221122112212111111111111111111111111111111", "positions_angstrom": [[4.705, 9.746, 12.17], [4.524, 10.298, 6.054], [1.972, 4.996, 6.6], [3.229, 10.362, 10.119], [1.414, 4.705, 10.664], [3.242, 10.278, 11.75], [3.104, 3.962, 7.17], [8.631, 6.0, 11.6], [5.682, 8.814, 11.284], [0.981, 8.046, 10.71], [7.338, 5.34, 14.532], [9.392, 8.253, 13.382], [2.108, 9.437, 12.478], [7.361, 2.899, 10.553], [4.598, 0.019, 7.692], [3.506, 0.895, 5.39], [0.924, 6.164, 7.065], [7.426, 4.479, 6.447], [9.435, 8.549, 8.764], [0.205, 2.316, 11.403], [7.206, 9.157, 11.522], [1.912, 10.171, 6.995], [0.801, 6.593, 8.634], [9.848, 1.529, 6.398], [0.391, 7.634, 13.31], [5.942, 4.537, 14.104], [3.828, 8.836, 5.83], [7.692, 1.095, 12.335], [4.62, 3.964, 6.503], [3.258, 2.877, 10.66], [3.844, 3.456, 13.12], [10.426, 7.539, 9.596], [3.237, 8.404, 8.348], [5.241, 1.876, 11.636], [4.959, 5.665, 13.537], [2.781, 6.928, 12.5], [1.556, 7.954, 12.237], [7.57, 10.186, 7.647], [6.608, 3.406, 13.152], [2.565, 8.672, 6.874], [8.747, 0.183, 10.04], [9.697, 3.078, 6.805], [6.778, 2.351, 11.953], [5.355, 7.323, 11.707], [4.246, 6.293, 12.231], [2.15, 1.126, 6.274], [9.974, 0.565, 7.711], [9.91, 5.659, 6.681], [6.497, 2.114, 7.034], [2.968, 4.414, 10.196], [7.138, 0.727, 6.464], [8.321, 10.322, 11.558], [8.919, 4.444, 7.153], [8.658, 4.427, 8.771], [4.135, 9.626, 8.977], [7.323, 4.272, 9.709], [5.434, 9.03, 9.699], [0.246, 3.828, 11.374], [6.092, 4.233, 8.649], [9.449, 9.601, 12.469], [2.488, 2.455, 7.169], [8.942, 10.105, 8.529], [6.124, 3.7, 7.106], [1.508, 7.546, 6.391], [8.492, 1.073, 5.619], [7.286, 5.39, 10.904], [3.001, 1.226, 12.43], [9.34, 6.682, 10.363], [3.309, 4.565, 8.635], [6.03, 0.002, 5.518], [0.724, 1.404, 5.541], [4.03, 5.31, 10.973], [3.635, 2.704, 23.792], [5.385, 3.821, 24.073], [0.138, 5.231, 23.591], [5.378, 5.192, 25.542], [1.992, 6.653, 21.667], [7.178, 0.087, 21.468], [7.091, 5.346, 21.452], [7.138, 1.238, 25.182], [7.135, 10.481, 23.6], [5.56, 1.29, 21.542], [1.884, 10.442, 25.554], [5.312, 2.728, 20.088], [7.132, 7.955, 23.783], [5.386, 6.548, 21.736], [0.457, 1.887, 20.778], [0.121, 7.42, 20.182], [2.08, 8.015, 20.145], [3.788, 0.124, 21.523], [0.132, 5.66, 21.504], [1.849, 3.141, 19.918], [3.623, 5.232, 23.591], [9.035, 2.865, 20.429], [8.888, 3.82, 24.076], [8.882, 5.194, 25.543], [8.78, 1.328, 21.761], [3.779, 4.047, 19.916], [8.89, 10.442, 25.552], [5.385, 10.442, 25.556], [5.382, 9.072, 24.083], [3.678, 5.368, 21.472], [3.632, 10.48, 23.599], [1.283, 10.0, 19.439], [0.137, 2.705, 23.793], [3.628, 6.483, 25.176], [1.885, 3.822, 24.079], [0.009, 0.071, 21.376], [0.137, 10.482, 23.595], [0.131, 7.956, 23.786], [5.389, 2.385, 25.602], [1.877, 7.635, 25.606], [5.452, 3.951, 15.581], [5.338, 4.007, 21.921], [5.423, 9.261, 21.973], [3.636, 1.235, 25.182], [6.999, 9.176, 20.034], [8.911, 4.142, 22.015], [8.775, 6.57, 21.607], [1.888, 2.384, 25.61], [5.383, 7.632, 25.604], [9.059, 7.97, 17.88], [7.147, 3.765, 20.141], [7.13, 6.485, 25.172], [8.971, 3.107, 15.47], [7.128, 5.231, 23.587], [5.403, 7.92, 20.224], [8.883, 9.073, 24.079], [0.137, 1.234, 25.183], [7.354, 1.221, 19.574], [0.002, 4.318, 19.994], [8.643, 7.955, 20.082], [7.139, 2.706, 23.789], [8.878, 7.635, 25.603], [8.914, 9.226, 21.888], [1.901, 4.128, 21.838], [1.881, 9.073, 24.08], [3.63, 7.956, 23.792], [3.169, 1.773, 20.716], [2.708, 10.132, 17.377], [1.882, 5.193, 25.553], [8.886, 2.385, 25.609], [1.832, 9.545, 21.877], [0.131, 6.487, 25.176], [7.197, 4.77, 17.237], [8.9, 8.704, 14.894], [4.888, 0.862, 18.942], [9.299, 10.213, 19.586], [8.516, 0.72, 18.632], [0.596, 8.189, 16.179], [2.02, 7.436, 18.153], [8.178, 10.483, 17.361], [5.697, 4.319, 17.098], [9.629, 4.771, 12.052], [4.839, 5.528, 17.481], [3.747, 9.238, 20.071], [7.056, 6.661, 19.799], [2.889, 5.949, 17.636], [2.64, 5.971, 15.98], [0.277, 0.017, 17.177], [9.692, 8.974, 16.594], [1.488, 0.269, 18.116], [9.862, 5.653, 16.006], [5.452, 3.126, 17.957], [8.43, 7.062, 12.798], [5.276, 0.161, 16.262], [3.842, 2.456, 12.052], [5.242, 8.525, 18.066], [1.976, 4.574, 18.222], [8.496, 4.682, 15.822], [9.313, 2.023, 18.492], [3.714, 6.676, 19.787], [1.722, 1.744, 18.31], [4.602, 10.143, 17.709]]}, "structure_after_r2SCAN": {"cell_angstrom": [10.5, 10.5, 31.0], "elements": "O Si O O O Si Si Si Si O O Si O O O O Si O O O O O O Si O Si O O O O O Si O O O O Si O O Si O O Si O Si Si O O O Si Si Si Si O Si Si O Si O O O Si Si O O O O O O O O O O Hf O O O Hf Hf Hf O O O Hf O O O O Hf Hf Hf Hf O Hf Hf O O O O O Hf Hf O O O Hf Hf Hf O O O O O O O Hf O O O O O O O Hf O O Hf Hf Hf O O Hf O O O O Hf O O O O O O Hf O O O O P O O O P O O O O Mo O O Mo P O O O O P O O Mo O O O Mo", "tags": "100111011111110000011000110101110111101010111000010100011101000001110001222211122121211111112122112221212221222211121112211212122111221122112212111111111111111111111111111111", "positions_angstrom": [[4.63, 9.68, 12.165], [4.524, 10.298, 6.054], [1.972, 4.996, 6.6], [3.215, 10.371, 10.1], [1.507, 4.643, 10.706], [3.2, 10.276, 11.732], [3.104, 3.962, 7.17], [8.654, 5.946, 11.553], [5.685, 8.827, 11.296], [1.032, 8.025, 10.669], [7.456, 5.326, 14.538], [9.427, 8.164, 13.307], [2.041, 9.459, 12.45], [7.351, 2.84, 10.486], [4.598, 0.019, 7.692], [3.506, 0.895, 5.39], [0.924, 6.164, 7.065], [7.426, 4.479, 6.447], [9.435, 8.549, 8.764], [0.223, 2.259, 11.269], [7.176, 9.255, 11.572], [1.912, 10.171, 6.995], [0.801, 6.593, 8.634], [9.848, 1.529, 6.398], [0.415, 7.521, 13.207], [6.069, 4.545, 14.067], [3.828, 8.836, 5.83], [7.847, 1.144, 12.356], [4.62, 3.964, 6.503], [3.449, 2.861, 10.622], [3.919, 3.444, 13.09], [10.434, 7.544, 9.588], [3.237, 8.404, 8.348], [5.332, 1.768, 11.727], [5.049, 5.656, 13.527], [2.88, 6.985, 12.468], [1.598, 7.937, 12.196], [7.57, 10.186, 7.647], [6.709, 3.486, 13.028], [2.565, 8.672, 6.874], [8.755, 0.174, 10.037], [9.697, 3.078, 6.805], [6.862, 2.331, 11.937], [5.457, 7.31, 11.691], [4.334, 6.302, 12.229], [2.15, 1.126, 6.274], [9.974, 0.565, 7.711], [9.91, 5.659, 6.681], [6.497, 2.114, 7.034], [3.056, 4.39, 10.209], [7.138, 0.727, 6.464], [8.372, 10.331, 11.57], [8.919, 4.444, 7.153], [8.658, 4.427, 8.771], [4.135, 9.626, 8.977], [7.326, 4.238, 9.694], [5.432, 9.042, 9.708], [0.287, 3.77, 11.322], [6.092, 4.233, 8.649], [9.49, 9.526, 12.417], [2.488, 2.455, 7.169], [8.942, 10.105, 8.529], [6.124, 3.7, 7.106], [1.508, 7.546, 6.391], [8.492, 1.073, 5.619], [7.301, 5.352, 10.878], [3.02, 1.238, 12.398], [9.358, 6.669, 10.341], [3.309, 4.565, 8.635], [6.03, 0.002, 5.518], [0.724, 1.404, 5.541], [4.095, 5.321, 10.97], [3.872, 2.299, 23.573], [5.622, 3.416, 23.855], [0.375, 4.826, 23.373], [5.615, 4.786, 25.324], [2.235, 6.255, 21.464], [7.416, -0.318, 21.257], [7.319, 4.947, 21.236], [7.374, 0.833, 24.964], [7.372, 10.076, 23.382], [5.793, 0.879, 21.311], [2.12, 10.036, 25.336], [5.525, 2.316, 19.871], [7.369, 7.55, 23.565], [5.607, 6.147, 21.499], [0.702, 1.493, 20.561], [0.354, 7.049, 20.016], [2.305, 7.642, 19.958], [4.024, -0.276, 21.304], [0.369, 5.269, 21.297], [2.086, 2.758, 19.687], [3.86, 4.826, 23.373], [9.273, 2.475, 20.231], [9.125, 3.414, 23.857], [9.118, 4.789, 25.324], [9.024, 0.931, 21.556], [4.011, 3.663, 19.7], [9.127, 10.037, 25.334], [5.622, 10.037, 25.337], [5.619, 8.667, 23.864], [3.91, 4.965, 21.263], [3.869, 10.075, 23.38], [1.531, 9.63, 19.227], [0.374, 2.299, 23.575], [3.865, 6.078, 24.958], [2.122, 3.417, 23.861], [0.245, -0.312, 21.168], [0.373, 10.077, 23.376], [0.368, 7.551, 23.568], [5.626, 1.979, 25.384], [2.114, 7.23, 25.388], [5.624, 3.784, 15.466], [5.565, 3.6, 21.705], [5.655, 8.86, 21.748], [3.873, 0.83, 24.964], [7.241, 8.779, 19.815], [9.156, 3.747, 21.796], [9.004, 6.167, 21.406], [2.124, 1.979, 25.391], [5.62, 7.227, 25.386], [9.263, 7.578, 17.715], [7.377, 3.363, 19.942], [7.367, 6.08, 24.953], [9.107, 2.962, 15.024], [7.364, 4.825, 23.369], [5.646, 7.525, 19.989], [9.12, 8.667, 23.86], [0.374, 0.828, 24.964], [7.593, 0.833, 19.378], [0.242, 3.931, 19.778], [8.881, 7.55, 19.883], [7.376, 2.3, 23.57], [9.115, 7.229, 25.385], [9.151, 8.834, 21.668], [2.138, 3.72, 21.616], [2.118, 8.667, 23.861], [3.867, 7.55, 23.574], [3.442, 1.374, 20.45], [2.936, 9.75, 17.147], [2.118, 4.787, 25.335], [9.123, 1.98, 25.391], [2.074, 9.153, 21.658], [0.368, 6.081, 24.958], [7.466, 4.35, 17.124], [8.978, 8.542, 14.826], [5.17, 0.434, 18.655], [9.543, 9.842, 19.369], [8.752, 0.354, 18.434], [0.761, 7.847, 15.95], [2.178, 7.066, 17.978], [8.398, 10.127, 17.164], [5.942, 3.995, 17.001], [9.66, 4.712, 11.976], [5.14, 5.188, 17.495], [3.989, 8.855, 19.842], [7.297, 6.26, 19.591], [3.159, 5.622, 17.531], [3.091, 5.702, 15.855], [0.501, -0.335, 16.992], [9.89, 8.641, 16.471], [1.736, -0.109, 17.902], [10.094, 5.358, 15.866], [5.673, 2.732, 17.747], [8.43, 7.007, 12.736], [5.5, -0.33, 15.982], [3.941, 2.42, 12.05], [5.46, 8.082, 17.841], [2.228, 4.208, 17.986], [8.688, 4.464, 15.647], [9.539, 1.657, 18.275], [3.92, 6.294, 19.558], [1.971, 1.367, 18.088], [4.836, 9.704, 17.452]]}, "run_times": ["melt and quench of 2 cells with the learned potential PET-MAD, 64 runs (174 atoms): 2,265 to 5,448 s each on 4 vCPUs (AMD EPYC, Intel Xeon).", "r²SCAN relaxation, 127 runs (174 atoms): 117 to 1,138 s each on 16 vCPUs (AMD EPYC, Intel Xeon).", "HSE06 single point, 4 runs (174 atoms): 547 to 857 s each on 16 vCPUs (AMD EPYC)."]}